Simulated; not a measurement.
{"title": "Dissociative adsorption, on bare rutile TiO₂(110): H₂S dissociates at a bond to H", "sort": "dissociative adsorption", "process": "Steps of this sort occur in chemical vapour and atomic layer deposition. These molecules and this surface are one of many combinations that were calculated for comparison, and need not be a working process.", "equation": "H₂S → SH* + H*", "notation": "A star marks what is bound to the surface.", "surface": "bare rutile TiO₂(110)", "molecules": ["H₂S, hydrogen sulfide"], "series": [{"series": "on several surfaces: H₂S dissociates at a bond to H", "what_changes": "the surface", "here": "bare rutile TiO₂(110)"}, {"series": "on bare rutile TiO₂(110): HY dissociates at a bond to H", "what_changes": "the molecule HY", "here": "H₂S"}], "method": {"slab": "The slab was cut from the bulk crystal, with 3 trilayers, of which the lowest is held. Its back has split water, which stands in for the crystal below. The cell has r²SCAN+rVV10's own lattice constants. Binding on this face swings with the number of layers. On the bare slab, split water is bound about 0.1 eV (8%) more strongly than the mean for six and seven layers, and NH₃ within 2% of it. The slab's highest filled level lies in its lower half, about 0.3 eV inside the upper half's gap. For this record DFT relaxed all but the 54 held atoms of the slab's 126 (Ti₃₆H₁₂O₇₈), in a periodic cell of 10.97 by 10.97 Å at 72° (1.15 nm²) that is 25 Å high.", "dft": "Plane-wave PAW DFT in our DFT code, with a cutoff of 540 eV (around which the plane waves fade out), a 2×2 mesh of k-points shifted from Γ by 0.5 and 0.5 of a step, Gaussian smearing of 0.01 eV and a dipole correction. Each gas is one molecule in a box, at the same cutoff. Structures were converged on r²SCAN+rVV10's own forces, to 0.03 eV/Å unless a doubt says otherwise, by our optimiser, in which a learned potential only chooses the next point. Each energy is then a single point with a search for lower electronic states, magnetic ones included. The values in HSE06-D3(BJ), rev-vdW-DF2, RPBE and ωB97M-V are such single points on r²SCAN+rVV10's structures, and not those methods' own minima or saddles. RPBE has no dispersion term, so can put a state that dispersion binds, as it does a large adsorbed molecule, far too high.", "search": "Paths were searched with the potential PET-MAD (PET-MAD-S 1.6, learned from r²SCAN without spin), with D3(BJ) added. From 2 choices of reacting atoms it relaxed 190 poses with the bonds half made, tried to climb from 4 of them to saddles, and drove the bonds from 20 other starts, and found 24 paths, repeats included. The choices were of these sorts: with the molecule's H brought to an O atom bonded to two Ti, and its S to a Ti atom bonded to five O; with the molecule's H brought to an O atom bonded to three Ti, and its S to a Ti atom bonded to five O, across the bond between those. A second learned potential made 120 further searches for saddles and relaxed 200 poses of the adsorbed gas. 2 of the lowest paths were then tried in DFT. The record gives one that runs downhill from the gas if there is one, and otherwise the lowest, preferring those without side reactions. Each saddle has a negative curvature in DFT, and was followed down on both sides. A lower path, or another reaction altogether, may exist. Any barrier between the gas and the path's start wasn't searched for in DFT.", "zero_point_terms": "They are harmonic, from the vibrations of 12 atoms at and around the reacting bonds, with all the others held. Each is for r²SCAN+rVV10's own states, and needn't suit a method whose value is between others.", "warnings": "The optimiser's points go through the program's interface for dynamics, which can warn of a trajectory's energy whenever the search jumps to an unrelated structure. A real change of electronic state at a given structure shows against its single point, and is then listed as a doubt."}, "known_errors": ["This sort of step missed our check against measurements. Against 2 measured activation energies of water's and methanol's sticking on Si(001), with zero-point terms added, r²SCAN+rVV10 was off by 0.45 eV on average (123% of their mean size), and too low in each. On the same structures the error was 0.27 eV (74%) in HSE06-D3(BJ), 0.33 eV (92%) in rev-vdW-DF2, 0.15 eV (40%) in RPBE. An apparent activation energy of sticking is only a rough measure of the saddle's energy from the gas. No precursor was checked.", "In 97 random steps of this kind, searched with one potential, a second search with twice the tries found a path more than 0.1 eV lower, or one with no barrier, in 16, where barriers averaged 0.9 eV. Three slower ones hadn't ended, and neither search can find a mechanism that wasn't among its routes.", "On our structures, mostly of non-metals, VASP's single points repeated 133 of r²SCAN+rVV10's barriers to 0.008 eV on average (1% of their mean size), and 159 reaction energies to 0.012 eV (1%). A finer k-mesh moved such values by under 0.01 eV on average (under 1%), and by 0.17 eV at most.", "Energies are electronic ones, extrapolated to no smearing, with no zero-point, thermal or entropy terms and no spin–orbit coupling. They hold for this slab and coverage, and the slab's size wasn't varied for this case."], "reacting_bonds": {"site_and_mechanism": "with the molecule's H brought to an O atom bonded to two Ti, and its S to a Ti atom bonded to five O", "bonds_to_form": ["H128–O121", "S127–Ti100"], "bonds_to_break": ["H128–S127"]}, "outcome": "One saddle was found on the path.", "values": [{"quantity": "barrier", "definition": "The energy of the saddle less that of the path's start.", "eV": {"r²SCAN+rVV10": 0.12, "HSE06-D3(BJ)": 0.14, "rev-vdW-DF2": 0.14, "RPBE": 0.23, "ωB97M-V": 0.29}, "agreement": "The slab's 4 methods with dispersion span 0.17 eV, or 142% of r²SCAN+rVV10's value.", "zero_point_term_to_add_eV": {"r²SCAN+rVV10": -0.08}}, {"quantity": "saddle's energy from the gas", "definition": "The energy of the saddle less that of the reactants apart. It's negative where the saddle lies below the gas's level.", "eV": {"r²SCAN+rVV10": -0.69, "HSE06-D3(BJ)": -0.75, "rev-vdW-DF2": -0.59, "RPBE": 0.11, "ωB97M-V": -0.49}, "agreement": "The slab's 4 methods with dispersion agree on the sign, and span 0.26 eV, or 38% of r²SCAN+rVV10's value. RPBE, without dispersion, has the opposite sign to r²SCAN+rVV10.", "zero_point_term_to_add_eV": {"r²SCAN+rVV10": 0.0}}, {"quantity": "reverse barrier", "definition": "The energy of the saddle less that of the path's end.", "eV": {"r²SCAN+rVV10": 0.32, "HSE06-D3(BJ)": 0.39, "rev-vdW-DF2": 0.27, "RPBE": 0.32, "ωB97M-V": 0.51}, "agreement": "The slab's 4 methods with dispersion span 0.24 eV, or 75% of r²SCAN+rVV10's value.", "zero_point_term_to_add_eV": {"r²SCAN+rVV10": -0.12}}, {"quantity": "adsorption energy", "definition": "The energy of the path's start less that of the reactants apart. It's negative where the gas binds, before it reacts. Only places near the reacting sites were searched.", "eV": {"r²SCAN+rVV10": -0.82, "HSE06-D3(BJ)": -0.9, "rev-vdW-DF2": -0.73, "RPBE": -0.12, "ωB97M-V": -0.78}, "agreement": "The slab's 4 methods with dispersion agree on the sign, and span 0.17 eV, or 21% of r²SCAN+rVV10's value. RPBE, without dispersion, has the same sign as r²SCAN+rVV10.", "zero_point_term_to_add_eV": {"r²SCAN+rVV10": 0.07}}, {"quantity": "reaction energy", "definition": "The energy of the path's end less that of the reactants apart. It's negative where the step releases energy. The product is the minimum in which this path ends, and may not be the lowest.", "eV": {"r²SCAN+rVV10": -1.01, "HSE06-D3(BJ)": -1.15, "rev-vdW-DF2": -0.85, "RPBE": -0.22, "ωB97M-V": -1.0}, "agreement": "The slab's 4 methods with dispersion agree on the sign, and span 0.30 eV, or 30% of r²SCAN+rVV10's value. RPBE, without dispersion, has the same sign as r²SCAN+rVV10.", "zero_point_term_to_add_eV": {"r²SCAN+rVV10": 0.12}}], "rate_constants": {"about": "log₁₀ of rates in s⁻¹ over one saddle at one site, by harmonic transition-state theory. Each takes its method's energies, and r²SCAN+rVV10's quantum vibrations of the atoms that the zero-point terms cover, with those under 50 cm⁻¹ raised to that. The spread is that of the methods with dispersion. It isn't the whole error, since tunnelling, other paths, anharmonic motion and the other atoms' entropy are left out. None is given where a barrier is too low for the theory, or from a molecule that the method binds by under 3kT. They haven't been checked against measurements, and aren't rates of growth or etching.", "tables": [{"of": "From the path's start over the saddle. The molecule can desorb instead, so this doesn't rank gases by how readily they react.", "rates": [{"celsius": 100, "log10_per_second": {"r²SCAN+rVV10": 11.4, "HSE06-D3(BJ)": 11.2, "rev-vdW-DF2": 11.2, "RPBE": null, "ωB97M-V": 9.2}, "spread_in_decades": 2.2}, {"celsius": 200, "log10_per_second": {"r²SCAN+rVV10": 11.6, "HSE06-D3(BJ)": 11.4, "rev-vdW-DF2": 11.4, "RPBE": null, "ωB97M-V": 9.8}, "spread_in_decades": 1.8}, {"celsius": 300, "log10_per_second": {"r²SCAN+rVV10": 11.6, "HSE06-D3(BJ)": 11.5, "rev-vdW-DF2": 11.5, "RPBE": null, "ωB97M-V": 10.2}, "spread_in_decades": 1.4}, {"celsius": 400, "log10_per_second": {"r²SCAN+rVV10": 11.7, "HSE06-D3(BJ)": 11.6, "rev-vdW-DF2": 11.6, "RPBE": null, "ωB97M-V": 10.5}, "spread_in_decades": 1.2}]}, {"of": "Backwards from the path's end over the saddle.", "rates": [{"celsius": 100, "log10_per_second": {"r²SCAN+rVV10": 9.6, "HSE06-D3(BJ)": 8.6, "rev-vdW-DF2": 10.3, "RPBE": 9.6, "ωB97M-V": 7.0}, "spread_in_decades": 3.3}, {"celsius": 200, "log10_per_second": {"r²SCAN+rVV10": 10.2, "HSE06-D3(BJ)": 9.4, "rev-vdW-DF2": 10.8, "RPBE": 10.1, "ωB97M-V": 8.1}, "spread_in_decades": 2.7}, {"celsius": 300, "log10_per_second": {"r²SCAN+rVV10": 10.6, "HSE06-D3(BJ)": 9.9, "rev-vdW-DF2": 11.0, "RPBE": 10.5, "ωB97M-V": 8.9}, "spread_in_decades": 2.1}, {"celsius": 400, "log10_per_second": {"r²SCAN+rVV10": 10.9, "HSE06-D3(BJ)": 10.3, "rev-vdW-DF2": 11.2, "RPBE": 10.8, "ωB97M-V": 9.4}, "spread_in_decades": 1.8}]}]}, "notes": ["A separate search over sites and conformers found no product of this equation alone that lies more than 0.05 eV below this path's."], "states": {"about": "All of these are r²SCAN+rVV10's, unless a key names another method. An atom's number is its place in the cell, and a bonded neighbour is any atom within about 1.3 times the sum of the covalent radii, which at a saddle can be a mere contact. Energies count from the surface before the step, with any arriving gas far away. An imaginary wavenumber is from DFT's curvature along a direction that the optimiser's model gave, so its size is a lower limit. Stiff vibrations are the harmonic ones above 1300 cm⁻¹, of the atoms around the reacting bonds alone. A slab's gap and edges are those of the whole thin slab at its k-points, surface states and underside included, so they aren't the material's own. Those points omit Γ, so they can overstate even the slab's gap, and serve only to compare states. Where a molecule has no bound empty level, its LUMO is a state of its box. The dipole is the whole cell's, and is positive where its positive end is on top.", "in_order": [{"state": "the surface before the step", "is": "a minimum", "bonded_neighbours_Å": {"Ti100": "O88 1.80, O112 1.94, O115 1.94, O111 1.94, O120 1.94", "O121": "Ti108 1.82, Ti103 1.82"}, "bader_charges_e": {"Ti100": 2.33, "O121": -1.04}, "gap_eV": {"r²SCAN+rVV10": 2.38, "HSE06-D3(BJ)": 3.51}, "band_edges_from_the_vacuum_eV": {"r²SCAN+rVV10": {"highest_filled": -7.6, "lowest_empty": -5.22}, "HSE06-D3(BJ)": {"highest_filled": -8.33, "lowest_empty": -4.82}}, "dipole_e_Å": -0.52}, {"state": "the arriving gas", "is": "a molecule of H₂S", "lengths_Å": {"H128–S127": 1.34}, "stiff_vibrations_per_cm": [2703, 2716], "bonded_neighbours_Å": {"S127": "H129 1.34, H128 1.34", "H128": "S127 1.34"}, "bader_charges_e": {"S127": 0.05, "H128": -0.03}, "homo_lumo_gap_eV": {"r²SCAN+rVV10": 6.17, "HSE06-D3(BJ)": 6.44}}, {"state": "the path's start", "is": "a minimum", "energy_eV": -0.82, "lengths_Å": {"H128–O121": 2.09, "S127–Ti100": 2.72, "H128–S127": 1.36}, "stiff_vibrations_per_cm": [2539, 2689], "bonded_neighbours_Å": {"Ti100": "O88 1.87, O112 1.93, O111 1.93, O115 1.96, O120 1.97, S127 2.72", "O121": "Ti103 1.84, Ti108 1.84", "S127": "H129 1.34, H128 1.36, Ti100 2.72", "H128": "S127 1.36"}, "bader_charges_e": {"Ti100": 2.33, "O121": -1.08, "S127": -0.02, "H128": 0.11, "sum over the atoms from the gas": 0.1}, "gap_eV": {"r²SCAN+rVV10": 2.38, "HSE06-D3(BJ)": 3.52}, "dipole_e_Å": -0.25}, {"state": "the saddle", "is": "a saddle", "energy_eV": -0.69, "lengths_Å": {"H128–O121": 1.34, "S127–Ti100": 2.58, "H128–S127": 1.54}, "angles_deg": {"S127–H128–O121": 167, "H128–S127–Ti100": 82}, "imaginary_wavenumber_per_cm": 661, "stiff_vibrations_per_cm": [2684], "bonded_neighbours_Å": {"Ti100": "O112 1.92, O111 1.93, O88 1.95, O115 1.98, O120 1.98, S127 2.58", "O121": "Ti103 1.90, Ti108 1.90", "S127": "H129 1.34, H128 1.54, Ti100 2.58", "H128": "S127 1.54"}, "bader_charges_e": {"Ti100": 2.32, "O121": -1.12, "S127": -0.31, "H128": 0.4, "sum over the atoms from the gas": 0.07}, "gap_eV": {"r²SCAN+rVV10": 2.39, "HSE06-D3(BJ)": 3.52}, "dipole_e_Å": -0.43}, {"state": "the path's end", "is": "a minimum", "energy_eV": -1.01, "lengths_Å": {"H128–O121": 0.98, "S127–Ti100": 2.36, "H128–S127": 2.33}, "stiff_vibrations_per_cm": [2679, 3429], "bonded_neighbours_Å": {"Ti100": "O112 1.94, O120 1.95, O111 1.96, O115 1.97, O88 2.20, S127 2.36", "O121": "H128 0.98, Ti103 2.00, Ti108 2.00", "S127": "H129 1.34, Ti100 2.36", "H128": "O121 0.98"}, "bader_charges_e": {"Ti100": 2.27, "O121": -1.23, "S127": -0.43, "H128": 0.61, "sum over the atoms from the gas": 0.16}, "gap_eV": {"r²SCAN+rVV10": 1.92, "HSE06-D3(BJ)": 2.8}, "dipole_e_Å": -0.49, "other_bonds_since_the_reactants": "O88–Ti100 lengthened by over a fifth"}]}, "structures": {"about": "Positions in Å of the reacting groups and the atoms that hold them, with the vacuum along +z. The slab is periodic in its plane, so two bonded atoms may be printed a cell apart. The minima and saddles are r²SCAN+rVV10's.", "the path's start": "O88 7.16 5.22 12.87; Ti100 7.15 5.24 14.74; Ti103 10.27 3.47 14.99; Ti108 7.88 1.72 15.00; O111 5.22 5.32 14.92; O112 7.65 7.09 14.95; O115 9.10 5.11 14.91; O120 6.67 3.34 14.93; O121 9.05 2.64 16.08; S127 7.15 4.97 17.44; H128 8.11 4.02 17.32; H129 8.02 5.92 17.83", "the saddle": "O88 7.16 5.22 12.87; Ti100 7.16 5.23 14.82; Ti103 10.30 3.49 14.95; Ti108 7.86 1.69 14.95; O111 5.24 5.32 14.95; O112 7.65 7.07 14.98; O115 9.13 5.11 14.84; O120 6.67 3.31 14.86; O121 9.00 2.70 16.08; S127 7.38 4.70 17.33; H128 8.31 3.59 16.81; H129 8.37 5.53 17.69", "the path's end": "O88 7.16 5.22 12.84; Ti100 7.16 5.21 15.05; Ti103 10.36 3.53 14.89; Ti108 7.80 1.66 14.90; O111 5.21 5.33 14.90; O112 7.65 7.09 14.98; O115 9.12 5.10 14.87; O120 6.67 3.33 14.92; O121 9.05 2.65 16.11; S127 7.19 4.94 17.39; H128 8.64 3.23 16.79; H129 7.88 6.05 17.70"}, "run_times": ["search for the step's paths with the learned potential PET-MAD and D3(BJ) (129 atoms): 1,538 s on 16 vCPUs (AMD EPYC).", "first guesses at the step's saddles with the learned potential PET-MAD and D3(BJ) (129 atoms): 382 s on 16 vCPUs (AMD EPYC).", "searches for saddles and their ends with a learned potential, and not DFT, 3 runs (129 atoms): 2 to 31 s each on one shared H100.", "turning groups about their bonds, with no energies: 3 s on 4 vCPUs (Intel Xeon).", "relaxations with a learned potential, and not DFT, 2 runs (129 atoms): 22 to 39 s each on one shared H100.", "checks of the proposed structures with the learned potential PET-MAD and D3(BJ), 2 runs (129 atoms): 20 to 271 s each on 8 vCPUs (AMD EPYC).", "r²SCAN+rVV10 relaxation in our DFT code, with the learned potential PET-MAD choosing the steps, 6 runs (126 to 129 atoms): 88 to 249 s each on 16 vCPUs (AMD EPYC, Intel Xeon).", "r²SCAN+rVV10 single point in our DFT code, with a search for lower electronic states, 9 runs (126 to 129 atoms): 228 to 406 s each on 16 vCPUs (AMD EPYC, Intel Xeon).", "r²SCAN+rVV10 relaxation of a molecule in our DFT code, with the learned potential PET-MAD choosing the steps (3 atoms): 14 s on 8 vCPUs (AMD EPYC).", "r²SCAN+rVV10 single point of a molecule in our DFT code, with a search for lower electronic states (3 atoms): 20 s on 8 vCPUs (AMD EPYC).", "r²SCAN+rVV10 search for saddles and their ends in our DFT code, with the learned potential PET-MAD choosing the steps (129 atoms): 543 s on 16 vCPUs (AMD EPYC).", "search for the lowest product with the learned potential PET-MAD and D3(BJ) (129 atoms): 650 s on 16 vCPUs (AMD EPYC).", "rev-vdW-DF2 single point of a molecule in our DFT code, with a search for lower electronic states (3 atoms): 12 s on 8 vCPUs (AMD EPYC).", "RPBE single point of a molecule in our DFT code, with a search for lower electronic states (3 atoms): 6 s on 8 vCPUs (AMD EPYC).", "HSE06-D3(BJ) single point of a molecule in our DFT code, with a search for lower electronic states (3 atoms): 11 s on 8 vCPUs (AMD EPYC).", "ωB97M-V single point of a molecule in our DFT code, with a search for lower electronic states (3 atoms): 30 s on 8 vCPUs (AMD EPYC).", "rev-vdW-DF2 single point in our DFT code, with a search for lower electronic states (126 atoms): 138 s on 16 vCPUs (Intel Xeon).", "RPBE single point in our DFT code, with a search for lower electronic states (126 atoms): 111 s on 16 vCPUs (Intel Xeon).", "HSE06-D3(BJ) single point in our DFT code, with a search for lower electronic states (126 atoms): 31 s on one H100.", "ωB97M-V single point in our DFT code, with a search for lower electronic states (126 atoms): 69 s on one H100.", "rev-vdW-DF2 single points on 3 structures in our DFT code, with a search for lower electronic states (129 atoms): 977 s on 16 vCPUs (Intel Xeon).", "RPBE single points on 3 structures in our DFT code, with a search for lower electronic states (129 atoms): 252 s on 16 vCPUs (AMD EPYC).", "HSE06-D3(BJ) single points on 3 structures in our DFT code, with a search for lower electronic states (129 atoms): 99 s on one H100.", "ωB97M-V single points on 3 structures in our DFT code, with a search for lower electronic states (129 atoms): 230 s on one H100.", "r²SCAN+rVV10 force constants by finite differences in our DFT code, 4 runs (126 to 129 atoms): 974 to 1,412 s each on 16 vCPUs (AMD EPYC).", "r²SCAN+rVV10 force constants by finite differences in our DFT code (3 atoms): 31 s on 8 vCPUs (AMD EPYC)."]}